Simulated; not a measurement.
{"formula": "Pd2Ag5Al", "space_group": "Pbam", "property": "relaxed structure and formation energy", "method": {"name": "r²SCAN", "program": "dft", "known_error": "On alloys and other crystals with few anions or none in our tests, it missed measured formation enthalpies by 0.05 eV per atom and volumes by 1.5% on average. Its competing phases and elements may have used any of our builds. Put on one zero, their energies agreed within 0.13 meV per atom in nine of ten, but about one magnetic run in fifty ended in another state."}, "notes": ["The hull is built from a list of measured and predicted phases of these elements, in the same method. Most of those were relaxed by a learned potential and then loosely by DFT, which in a few left the potential's cell as it was.", "In our tests the cohesive energies of 22 transition metals missed by 0.4 eV per atom on average, and a compound carries its elements' errors in proportion.", "The states at the Fermi level are averaged over about 0.1 eV.", "A label such as Ag1 counts that element's sites, in the structure's order.", "The formation energy is relative to fcc Pd (ferromagnetic in r²SCAN, unlike the real metal; the moments lower that metal by about 10 meV per Pd atom), fcc Ag and fcc Al.", "Our list of phases has no other structure of this formula, so none was compared."], "structure": {"cell": {"a": 5.719, "b": 11.356, "c": 4.002}, "sites": [["Pd", "4g", 0.1885, 0.3948, 0], ["Ag", "2b", 0, 0, 0.5], ["Ag", "4g", 0.1997, 0.1351, 0], ["Ag", "4h", 0.0536, 0.7486, 0.5], ["Al", "2d", 0, 0.5, 0.5]], "relaxed_in": "r²SCAN", "before_relaxation": {"source": "a guess, made by putting other elements into a known structure and scaling its cell", "space_group": "Pbam", "cell": {"a": 5.762, "b": 11.492, "c": 4.05}, "sites": [["Pd", "4g", 0.2267, 0.3816, 0], ["Ag", "2b", 0, 0, 0.5], ["Ag", "4g", 0.2262, 0.131, 0], ["Ag", "4h", 0.023, 0.7507, 0.5], ["Al", "2d", 0, 0.5, 0.5]]}}, "values": {"formation_energy_eV_per_atom": -0.211, "energy_above_hull_meV_per_atom": 100, "cohesive_energy_eV_per_atom": 3.48, "band_gap_eV": 0.0, "states_at_fermi_level_per_eV_per_atom": 0.3, "unenhanced_sommerfeld_coefficient_mJ_per_K2_per_mol_of_atoms": 0.71, "density_g_per_cm3": 9.95, "volume_Å3_per_atom": 16.25, "magnetic_order": "none", "dimensions_of_bonding": 3, "is_polar": false, "nearest_neighbours_Å": {"Pd–Al": 2.57, "Ag–Ag": 2.77}, "neighbours": {"Pd": "2 Al at 2.57 Å and 10 Ag at 2.80 to 2.99 Å", "Ag1": "6 Ag (4 at 2.77 and 2 at 2.87 Å), 2 Al at 2.86 Å and 4 Pd at 2.93 Å [cuboctahedron]", "Ag2": "6 Ag (4 at 2.77 and 2 at 2.80 Å), 4 Pd at 2.80 to 2.95 Å and 2 Al at 3.05 Å [cuboctahedron]", "Ag3": "7 Ag at 2.77 to 2.87 Å, 1 Al at 2.84 Å and 4 Pd (2 at 2.93 and 2 at 2.99 Å) [cuboctahedron]", "Al": "4 Pd at 2.57 Å and 8 Ag (2 at 2.84, 2 at 2.86 and 4 at 3.05 Å) [cuboctahedron]"}, "shortest_distances_of_other_pairs_Å": {"Pd–Pd": 3.22}, "lowest_mixture_of_other_formulas": [{"formula": "Pd2Ag2Al", "space_group": "I4/mmm", "share_of_atoms": 0.625, "formation_energy_eV_per_atom": -0.498, "structure_is_from": "Alexandria"}, {"formula": "Ag", "share_of_atoms": 0.375}], "energy_above_that_mixture_meV_per_atom": 100}, "notes_on_the_results": {"notes": ["DFT reaches this structure both by itself and after a learned potential has taken the relaxation's first steps. No distortion of lower symmetry was looked for, except any that an order of spins or orbitals brings, so the crystal may be unstable against one.", "No lower state came from starting with parallel spins.", "Its electrons could fill whole bands, but these overlap the next by at least 1.21 eV."]}, "run_times": {"relaxation_and_ground_state": ["The learned potential PET-MAD, first guess at the structure, which DFT may not use (16 atoms): 23 s on 4 vCPUs (AMD EPYC).", "r²SCAN single point, 3 runs (16 atoms): from 26 s (150 k-points, light settings) to 53 s (32 k-points, spin-polarised) on 4 vCPUs (Intel Xeon), summing to 2.1 min.", "r²SCAN single point, 3 runs (16 atoms): from 8 s to 34 s (both of those: 150 k-points, spin-polarised, light settings) on 16 vCPUs, summing to 61 s.", "r²SCAN relaxation, 3 runs (16 atoms): from 7 s (60 k-points, 5 steps) to 18 s (168 k-points, 6 steps) on 16 vCPUs, summing to 41 s.", "r²SCAN single point with band energies (16 atoms, 180 k-points, bands at 170 k-points): 15 s on 16 vCPUs (AMD EPYC).", "Together these used 41 vCPU-minutes."]}}